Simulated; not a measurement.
{"formula": "CsRb2CeCl6", "space_group": "P2_1/c", "property": "magnetic ground state among collinear orders", "method": {"name": "r²SCAN+U (U = 1 eV on Ce)", "program": "dft", "known_error": "On oxides and halides of Ce and uranium we have tested it on only two measured magnets, which are too few to give its error."}, "notes": ["The moments are spins alone, and a site's is that within a sphere whose radius is about 0.4 of its atom's shortest bond.", "The electrons with a U may settle in several states, and this is the lowest that a search found in this cell. The moment on Ce is the spin alone, without the orbital moment, which opposes the spin and is usually larger.", "In our tests on UO₂, CeO₂ and CeF₃, the gap in r²SCAN+U was about 1 to 3 eV too narrow (against the measured gaps in Chen and Kaltsoyannis, J. Phys. Chem. C 126, 11426, 2022; Lukens et al., Chemical Science, 2023; and Itoh et al., Journal of Luminescence, 2009)."], "caution": "Some of these results are doubtful; see the notes after them.", "values": {"magnetic_order": "ferromagnetic", "kind_of_order_is_decided_in_this_method": false, "net_moment_μB_per_formula_unit": 1.0, "magnetisation_T": 0.031, "site_moments_μB": {"Ce": 0.99}, "list_of_orders": [{"order": "spins opposed in 1/3 of the Ce–Ce pairs at 7.87 Å", "energy_meV_per_magnetic_atom": -0.2}, {"order": "spins opposed in all of the Ce–Ce pairs at 7.87 Å", "energy_meV_per_magnetic_atom": -0.2}, {"order": "spins opposed in 2/3 of the Ce–Ce pairs at 7.87 Å", "energy_meV_per_magnetic_atom": -0.1}, {"order": "parallel spins", "energy_meV_per_magnetic_atom": 0}]}, "structure": {"cell": {"a": 7.881, "b": 8.571, "c": 13.203, "beta": 122.72}, "sites": [["Cs", "2a", 0, 0, 0], ["Rb", "4e", 0.2062, 0.0672, 0.7322], ["Ce", "2d", 0.5, 0, 0.5], ["Cl", "4e", 0.166, 0.165, 0.4553], ["Cl", "4e", 0.2469, 0.7406, 0.4014], ["Cl", "4e", 0.4218, 0.0889, 0.2771]], "relaxed_in": "r²SCAN+U (U = 1 eV on Ce)", "starting_structure": "a calculated one from the Alexandria database"}, "ground_state": {"method": "r²SCAN+U", "program": "dft", "energy_above_hull_meV_per_atom": 28}, "notes_on_the_results": {"notes": ["By their coarse meshes of k-points, the list's energies can be several meV off.", "The magnetic order is undecided, since the lowest states are too close to rank with confidence. One of them has opposed spins and no net moment, and the values are for another. The spins lie 7.9 Å or more apart and hardly couple, so they would be paramagnetic at all but the lowest temperatures.", "This is the lowest state found from seven collinear starts. The list's distances and energies, per Ce, are from rougher runs with fewer k-points, on the structure relaxed from parallel spins. The differences below zero are too small for those runs to tell, and the lowest had no final run. The list leaves out the state without moments, which lies at +983."]}}